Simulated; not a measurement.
{"formula": "HgGa2Se4", "space_group": "I-4", "property": "the gap in a hybrid whose exact exchange follows the crystal's screening at every distance", "method": {"name": "a range-separated dielectric-dependent hybrid, starting from the crystal as relaxed in r²SCAN+rVV10", "program": "dft", "run_in": "DD-RSH-CAM with spin–orbit coupling", "in_general": "DD-RSH-CAM (Chen et al., 2018, Phys. Rev. Materials 2, 073803) has full exact exchange at short range, and at long range a share 1/ε∞, by r²SCAN. Elements beyond Ni bring spin–orbit coupling, except beside some lanthanides. Zero-point motion is omitted. On 37 semiconductors without O or Cu, at measured cells, its mean error was 0.16 eV, and plain HSE06's 0.22. Many oxides' gaps are 0.5 to 1 eV too wide. The DFT code gives the permittivity, the screening and the levels. Our own scripts fit the range, and find the band edges, taking levels between the k-mesh's points from a like hybrid of shorter range."}, "values": {"band_gap_by_DD-RSH-CAM_in_eV": 2.11, "excess_of_the_least_direct_gap_over_the_band_gap_by_DD-RSH-CAM_in_eV": 0, "electronic_permittivity_by_r²SCAN": 7.6, "inverse_range_of_the_screening_in_Å⁻¹": 1.2}, "structure": {"cell": {"a": 5.756, "c": 10.782}, "sites": [["Hg", "2a", 0, 0, 0], ["Ga", "2b", 0, 0, 0.5], ["Ga", "2c", 0, 0.5, 0.25], ["Se", "8g", 0.2227, 0.24, 0.64]], "relaxed_in": "r²SCAN+rVV10", "starting_structure": "a calculated one from the Materials Project"}, "notes_on_the_results": {"notes": ["The DFT code calculated the crystal as relaxed in r²SCAN+rVV10, with no atom moved, and made its orbitals self-consistent in the dielectric-dependent hybrid DD-RSH-CAM. Here its share of exact exchange falls from 100% at short range to 13.2% at long range, and the rest is PBE's. The share is half way down when two electrons are 0.40 Å apart.", "The share at long range is the inverse of the electronic permittivity, which by perturbation theory in r²SCAN is 7.60, the mean of the principal values 7.37, 7.72 and 7.72.", "The inverse range, μ = 1.20 Å⁻¹, is fitted to the screening, as calculated at 754 wavevectors in the random-phase approximation on r²SCAN's bands.", "Band gap in DD-RSH-CAM, with spin–orbit coupling: 2.11 eV, direct, at Γ. Without the coupling the band gap is 2.25 eV."]}, "run_times": {"this_calculation": ["r²SCAN DFPT permittivity and Born charges with their ground state (7 atoms, 128 k-points, 128-point k-mesh for the density and further k-points of its own for the field's response): 26 s on 16 vCPUs (AMD EPYC).", "RPA@r²SCAN dielectric matrix at one q-point with its ground state (7 atoms, 4 k-points, 745 empty bands, 150 eV screening cutoff): 7 s on 16 vCPUs (AMD EPYC).", "DD-RSH-CAM single point (7 atoms, 5×5×5 k-mesh): 76 s on 16 vCPUs (Intel Xeon).", "DD-RSH-CAM's screened stand-in single point with band energies (7 atoms, 5×5×5 k-mesh, bands at 2 k-points): 76 s on 16 vCPUs (AMD EPYC).", "r²SCAN+SOC single point with band energies (7 atoms, 32 k-points, with a search for the band edges over many further k-points): 10 s on 16 vCPUs (AMD EPYC).", "DD-RSH-CAM+SOC single point (7 atoms, 5×5×5 k-mesh): 6.6 min on 16 vCPUs (AMD EPYC).", "Together these used 2.6 vCPU-hours."]}}